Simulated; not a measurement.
{"formula": "PrBO3", "space_group": "Pnma", "property": "point defect", "of": {"defect": "Tm on Pr's site"}, "method": {"name": "HSE06 supercell at one k-point, with the atoms held where r²SCAN left them after a search in PBEsol, and corrected for its size, with the 4f electrons of Tm held in the core, as many as Tm³⁺ has", "program": "VASP 6.6.1, with our DFT code for the band gap and the permittivities, and pydefect 0.10.1 for the correction", "known_error": "This sort of defect wasn't checked systematically, but donors' levels deeper than 0.1 eV were 0.3 eV from measured ones on average, and anion vacancies' 0.5 eV; any level at which the 4f shell of Tm gains or loses an electron is missing, and so is any charge that needs one; it binds localised holes less deeply than our study in r²SCAN, by up to 2 eV in the widest gaps."}, "notes": ["Charges from +2 to −2 were calculated, in a supercell of 80 atoms whose images lie 10.1 Å apart. There, at one mean-value k-point, away from Γ, VASP relaxed 15 defect structures with PBEsol, and then, with r²SCAN, the best at each charge that the defect held. A relaxation stops, often at its first step in the second functional, once it is predicted to gain under 4 meV more in the first or 8 meV in the second, and that gain is counted. One that runs out of steps may have up to 50 meV left. The size correction (after Kumagai and Oba) uses a static permittivity of 11.2 to 14.6 by axis.", "An electron that might trap itself beside it wasn't sought.", "The remaining notes are on the crystal's structure and ground state.", "Pr is calculated as trivalent, with its 4f electrons held in the core, so their moment and levels are left out. Its PAW file is pslibrary's, regenerated with an added f projector that was set by agreement with VASP.", "Pr's filled 4f level can really lie above the anions' bands, and narrow the gap greatly.", "The gap in r²SCAN is usually too narrow, unless a real 4f level lies inside it."], "caution": "Some of these results are doubtful; see the notes after them.", "structure": {"cell": {"a": 5.799, "b": 5.074, "c": 8.178}, "sites": [["Pr", "4c", 0.2428, 0.25, 0.0846], ["B", "4c", 0.0837, 0.25, 0.7384], ["O", "4c", 0.0992, 0.25, 0.5717], ["O", "8d", 0.0878, 0.0167, 0.8234]], "relaxed_in": "r²SCAN", "starting_structure": "a calculated one from the Materials Project"}, "values": {"stable_charges": null, "transition_levels": null}, "ground_state": {"method": "r²SCAN", "program": "our DFT code", "energy_above_hull_meV_per_atom": 0, "magnetic_order_without_4f_moments": "none"}, "notes_on_the_results": {"notes": ["VASP then ran HSE06 on three of the defect's structures and on the perfect cell, with the atoms held. Those are the states that were stable in r²SCAN or might become so, and the hybrid hasn't tested any other charge. The valence-band top is the perfect cell's highest level, moved by r²SCAN's step from its k-point to the true top, and the gap of 6.3 eV is HSE06's by our DFT code. The 4f electrons of Pr are held in the core, so any band edge, level or trapping that they would bring is left out.", "Its levels in HSE06 aren't settled, since the study in r²SCAN, with self-interaction taken out, traps a hole on it, and the hybrid binds it less than that study does, and by under 0.6 eV if at all, on a structure from that study.", "Counting from the valence-band top, the study from r²SCAN's energies, in the same gap, has (+1/0) at 0.84 eV. That study's energy at a charge of +1 isn't plain r²SCAN's, whose self-interaction tends to spread a carrier. The trapped hole's energy is taken from its orbital, as calculated in the same structure without that carrier.", "These further numbers aren't settled. By HSE06's own states, at +1 and 0, (+1/0) lies 0.29 eV above the valence-band top.", "The remaining notes are on the crystal's structure and ground state.", "Only estimates put some other structures of this formula higher, so one may still be lower. They rest on stored DFT results in VASP's r²SCAN, shifted by a fit to the scale of our DFT code's r²SCAN. Only the shift depends on structures that a learned potential relaxed."]}, "run_times": {"this_property": ["Our DFT code, r²SCAN single point (20 atoms, 36 k-points): 9 s on 4 vCPUs (AMD EPYC).", "Our DFT code, HSE06 single point with band energies (20 atoms, 24 k-points, bands at 1 k-point): 40 s on 16 vCPUs (AMD EPYC).", "Our DFT code, r²SCAN single point with band energies (20 atoms, 90 k-points, bands at 4 k-points): 12 s on 4 vCPUs (AMD EPYC).", "Our DFT code, r²SCAN DFPT Γ-point phonons, permittivity and Born charges with their ground state (20 atoms, 36 k-points, 144-point k-mesh for the field's response in a reduced basis): 3.3 min on 16 vCPUs (AMD EPYC).", "pydefect, finite-size charge corrections, 24 runs: 2 to 5 s each on 4 vCPUs, summing to 71 s.", "Its runs, timed or not, include those on the perfect crystal, and the semilocal search for the defect's structures."]}}